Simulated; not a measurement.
{"formula": "BaPbSn2Se4", "space_group": "P2/m", "property": "effective masses", "method": {"name": "r²SCAN+rVV10 without spin–orbit coupling or phonons, as the bare bands' conductivity masses, averaged over each edge's carriers at 300 K", "program": "The DFT code and BoltzTraP2 26.3.1", "known_error": "In our tests on two lead chalcogenides, of whose gaps spin–orbit coupling takes much, masses without it were about four times the measured ones or more."}, "notes": ["A carrier's mass is the harmonic mean over directions.", "The distance to the next band is the least at one k-point, among the states within 0.1 eV of the edge.", "Coordinates of k are in the reciprocal axes of the conventional cell.", "The remaining notes are on the crystal's structure and ground state.", "The ground state's two gaps alone don't show whether spin–orbit coupling has inverted the bands.", "Without spin–orbit coupling, the gap in r²SCAN+rVV10 of a compound of Pb, Bi or Po can be far wider than the real one, as it is in PbTe and Bi₂Te₃.", "With spin–orbit coupling a gap in r²SCAN+rVV10 is usually too narrow, unless the bands are inverted, so it needn't be nearer the real one than the gap without."], "caution": "Some of these results are doubtful; see the notes after them.", "structure": {"cell": {"a": 7.572, "b": 4.376, "c": 7.612, "beta": 109.3}, "sites": [["Ba", "1a", 0, 0, 0], ["Pb", "1e", 0.5, 0.5, 0], ["Sn", "1f", 0, 0.5, 0.5], ["Sn", "1g", 0.5, 0, 0.5], ["Se", "2m", 0.2519, 0, 0.7378], ["Se", "2n", 0.2611, 0.5, 0.267]], "relaxed_in": "r²SCAN+rVV10", "starting_structure": "a calculated one from the Alexandria database"}, "values": {"electron_mass_mₑ": 0.16, "electron_masses_by_direction_mₑ": {"along b": 0.12, "along [101]": 0.12, "along [10−1]": 0.65}, "electron_density_of_states_mass_mₑ": 0.28, "effective_density_of_conduction_states_at_300_K_per_cm3": 3.6e+18, "conduction_bottom_at": "zone-boundary point k = (0.5, 0.5, −0.5)", "distance_to_the_next_conduction_band_eV": 0.24, "hole_mass_mₑ": 0.13, "hole_masses_by_direction_mₑ": {"at 4° from [10−1]": 0.14, "across that direction": 0.13}, "hole_density_of_states_mass_mₑ": 0.17, "effective_density_of_valence_states_at_300_K_per_cm3": 1.8e+18, "valence_top_at": "Γ", "distance_to_the_next_valence_band_eV": 0.9}, "ground_state": {"method": "r²SCAN+rVV10", "program": "dft", "energy_above_hull_meV_per_atom": 80, "magnetic_order": "none"}, "notes_on_the_results": {"notes": ["Spin–orbit coupling, which is left out, takes much of HSE06's gap, so the real masses may be far from these, and even several times lighter.", "The valence band comes within 0.02 eV of its top at the zone-boundary point k = (0.5, 0.5, −0.5) too.", "Spin–orbit coupling may invert these bands, which would make these masses false."]}, "run_times": {"this_property": ["r²SCAN+rVV10 single point with band energies, 5 runs (8 atoms, 96 k-points): from 7 s (bands at 72 k-points) to 22 s (bands at 320 k-points) on 16 vCPUs (Intel Xeon), summing to 81 s.", "r²SCAN+rVV10 single point with band energies (8 atoms, 96 k-points, bands at 25 k-points): 27 s on 4 vCPUs (Intel Xeon).", "BoltzTraP2, band interpolation and Boltzmann transport (8 atoms, 3 bands, 592 irreducible k-points): 24 s on 4 vCPUs (AMD EPYC).", "Together these used 25 vCPU-minutes."]}}